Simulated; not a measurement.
{"formula": "Ti2Zn", "space_group": "I4/mmm", "property": "Raman spectrum", "method": {"name": "harmonic modes at Γ, from force constants by perturbation theory in r²SCAN", "program": "The DFT code, with our own scripts for the modes and their symmetries", "known_error": "In our tests on 8 metals, half of 23 measured Raman lines were met within 2.1%, but three were 13 to 15% off."}, "notes": ["The lines' areas aren't calculated.", "The k-points can move a metal's low modes far: in our tests a denser mesh raised one by half in one metal, and made a large imaginary one real in another."], "caution": "Some of these results are doubtful; see the notes after them.", "values": {"lines_allowed_by_symmetry": 2, "strongest_line_cm-1": null, "strongest_line_percent_of_area": null, "strongest_line_efficiency_1e-9_per_cm_per_sr": null, "total_efficiency_1e-9_per_cm_per_sr": null, "lines": [{"frequency_cm-1": 246, "symmetry": "Eg", "kinetic_energy_and_motion": "Ti 100%"}, {"frequency_cm-1": 287, "symmetry": "A1g", "kinetic_energy_and_motion": "Ti 100%"}], "optical_modes_by_where_symmetry_allows_them": {"Raman": "A1g + Eg", "infrared": "A2u + Eu"}}, "structure": {"cell": {"a": 3.023, "c": 10.554}, "sites": [["Ti", "4e", 0, 0, 0.3364], ["Zn", "2a", 0, 0, 0]], "relaxed_in": "r²SCAN", "starting_structure": "a calculated one from the Materials Project"}, "ground_state": {"method": "r²SCAN", "program": "dft", "energy_above_hull_meV_per_atom": 0, "magnetic_order": "none"}, "notes_on_the_results": {"notes": ["In r²SCAN the crystal has no gap, so any laser would be in resonance.", "A separate calculation of its harmonic spectrum, by frozen waves, found no imaginary mode at its own wavevectors."]}, "run_times": {"this_property": ["r²SCAN DFPT Γ-point phonons with their ground state (3 atoms, 4,096 k-points): 6.5 min on 16 vCPUs (AMD EPYC)."]}}